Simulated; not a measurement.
{"formula": "SmTb2YN4", "space_group": "P2/m", "property": "band gap", "method": {"name": "HSE06, without phonons or spin–orbit coupling", "program": "our DFT code", "known_error": "In our tests on six semiconductors with 4f electrons in the core, HSE06's gap was narrower than the measured one, mostly an edge of absorption, by 0.35 eV on average and by up to 0.6."}, "notes": ["Real 4f levels can lie within the gap, and absorb light below it.", "Coordinates of k are in the reciprocal axes of the conventional cell.", "The remaining notes are on the crystal's structure and ground state.", "Sm and Tb are calculated as trivalent, with their 4f electrons held in the core, so those moments and levels are left out. Their PAW files are pslibrary's, regenerated with an added f projector that was set by agreement with VASP.", "Sm's empty 4f level may really lie below the conduction band, and narrow the gap."], "values": {"band_gap_eV": 0.81, "gap_type": "direct", "valence_top_at": "Γ", "conduction_bottom_at": "Γ", "least_direct_gap_eV": 0.81}, "structure": {"cell": {"a": 6.065, "b": 3.501, "c": 6.065, "beta": 109.47}, "sites": [["Sm", "1a", 0, 0, 0], ["Tb", "1e", 0.5, 0.5, 0], ["Tb", "1g", 0.5, 0, 0.5], ["Y", "1f", 0, 0.5, 0.5], ["N", "2m", 0.2511, 0, 0.7475], ["N", "2n", 0.2534, 0.5, 0.2541]], "relaxed_in": "r²SCAN", "starting_structure": "a calculated one from the Alexandria database"}, "ground_state": {"method": "r²SCAN", "program": "our DFT code", "energy_above_hull_meV_per_atom": 7, "band_gap_eV": 0.32, "magnetic_order_without_4f_moments": "none"}, "notes_on_the_results": {"notes": ["The conduction bands are as low at the zone-boundary point k = (0.5, 0.5, −0.5), to within 0.01 eV."]}, "run_times": {"this_property": ["Our DFT code, HSE06 single point with band energies (8 atoms, 128 k-points, bands at 1 k-point): 97 s on 16 vCPUs (Intel Xeon)."]}}